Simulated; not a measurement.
{"formula": "Zr6RuGe2", "space_group": "P-62m", "property": "Mössbauer parameters", "of": {"nucleus": "99Ru"}, "method": {"name": "r²SCAN", "program": "dft", "known_error": "In our tests its isomer shifts missed 11 measured ones by 0.06 mm/s on average, of a range of 1.9."}, "notes": ["The parameters are for atoms at rest. Velocities are for the γ ray of 89.4 keV. The coupling is eQVzz, for the excited level's tabulated quadrupole moment Q of +231 mb (Stone, IAEA, INDC(NDS)-0833, 2021).", "The isomer shift is against Ru metal, from the density at the nucleus by a straight line that is fitted to the measured shifts of 11 sites. Four of those are complex ions, which we calculated in salts of our own choice. We haven't compared this nucleus's calculated couplings with measured ones."], "structure": {"cell": {"a": 7.614, "c": 3.599}, "sites": [["Zr", "3f", 0.4123, 0, 0], ["Zr", "3g", 0.7446, 0, 0.5], ["Ru", "1a", 0, 0, 0], ["Ge", "2d", "1/3", "2/3", 0.5]], "relaxed_in": "r²SCAN", "starting_structure": "a calculated one from the Alexandria database"}, "values": {"sites": {"Ru": {"isomer_shift_mm_per_s": 0.34, "quadrupole_coupling_mm_per_s": 0.97, "Vzz_1e21_V_per_m2": 12.5, "asymmetry": 0, "Vzz_axis": "along c"}}}, "ground_state": {"method": "r²SCAN", "program": "dft", "energy_above_hull_meV_per_atom": 84, "magnetic_order": "none"}, "notes_on_the_results": {"notes": ["By Löwdin's projections, Ru's d orbitals hold 7.42 electrons, and dxy + dx²−y² − (dxz + dyz)/2 − dz² is 0.00, with z along the axis of Vzz. These counts move charge from anions to cations, so they compare only between sites with like neighbours, and to about 0.03 electron. A positive imbalance makes Vzz more positive, but uneven p orbitals, which aren't counted, often outweigh it."]}, "run_times": {"this_property": ["r²SCAN single point with electric field gradients (9 atoms, 2,783 k-points): 23 s on 16 vCPUs (AMD EPYC).", "r²SCAN single point with electric field gradients (9 atoms, 1,458 k-points): 41 s on 4 vCPUs (AMD EPYC).", "r²SCAN single point (9 atoms, 686 k-points): 41 s on 4 vCPUs (AMD EPYC).", "Together these used 12 vCPU-minutes."]}}